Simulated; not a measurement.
{"formula": "Sr4MnTi3O12", "space_group": "Im-3m", "property": "magnetic ground state among collinear orders", "method": {"name": "r²SCAN+U (U = 1.7 eV on Mn and 1.4 eV on Ti)", "program": "dft", "known_error": "On oxides and halides with a U in our tests, it told rightly whether a magnet has a net moment or is an antiferromagnet in 158 of 184, missed measured ordered moments by 0.3 μB on average, and gave an order to 10 of 11 that really have none. Its competing phases and elements may have used any of our builds. Put on one zero, their energies agreed within 0.13 meV per atom in nine of ten, but about one magnetic run in fifty ended in another state."}, "notes": ["The moments are spins alone, and a site's is that within a sphere whose radius is about 0.4 of its atom's shortest bond.", "In our tests on oxides, the gap in r²SCAN with a U missed measured ones by 0.5 eV on average, and was about as often too wide as too narrow."], "caution": "Some of these results are doubtful; see the notes after them.", "values": {"magnetic_order": "antiferromagnetic", "kind_of_order_is_decided_in_this_method": true, "net_moment_μB_per_formula_unit": 0.0, "site_moments_μB": {"Mn": [2.58, -2.58]}, "list_of_orders": [{"order": "the ground state's order (spins opposed in half of the Mn–Mn pairs at 6.72 Å)", "energy_meV_per_magnetic_atom": -3.0}, {"order": "spins opposed in all of the Mn–Mn pairs at 6.72 Å", "energy_meV_per_magnetic_atom": -0.1}, {"order": "parallel spins", "energy_meV_per_magnetic_atom": 0}, {"order": "no moments", "energy_meV_per_magnetic_atom": 3403}]}, "structure": {"cell": {"a": 7.763}, "sites": [["Sr", "8c", 0.25, 0.25, 0.25], ["Mn", "2a", 0, 0, 0], ["Ti", "6b", 0, 0.5, 0.5], ["O", "12d", 0.25, 0, 0.5], ["O", "12e", 0.2462, 0, 0]], "relaxed_in": "r²SCAN+U (U = 1.7 eV on Mn and 1.4 eV on Ti)", "starting_structure": "a calculated one from the Alexandria database"}, "ground_state": {"method": "r²SCAN+U", "program": "dft", "energy_above_hull_meV_per_atom": 3}, "notes_on_the_results": {"notes": ["By their coarse meshes of k-points, the list's energies can be several meV off.", "Spins are opposed in half of the Mn–Mn pairs at 6.72 Å and in 2/3 at 7.76 Å. The spins form alternating (110) layers, 5.5 Å apart. With its spins parallel, the net moment is 3.00 μB per formula unit, which counts the spin outside the spheres too.", "This is the lowest state found from four collinear starts. The list's distances and energies, per Mn, are from rougher runs with fewer k-points, on the structure relaxed from parallel spins. With the full k-points, and relaxed only where that promised a gain, this state lies 2.9 meV per Mn below parallel spins. Relaxing this order promised next to no gain, so its structure is the one to which the parallel start relaxed. In the list, the state at +3403 is a metal."]}}